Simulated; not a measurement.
{"conductor": "ScAl (CsCl type)", "space_group": "Pm-3m (221)", "shape": "a free-standing wire along [111]", "atoms_in_the_bare_cut's_repeat": "Al12Sc12", "nominal_diameter_nm_at_r²SCAN's_lattice": 1.0, "series": ["The wires of ScAl (CsCl type) along [111]"], "about": "The ballistic conductance counts the channels that are open along the current, with the atoms at rest. It's the most that this perfect periodic structure could pass, with ideal contacts, and isn't a resistivity: a real line conducts far less once it's longer than a mean free path, and roughness can scatter its surface's states most.", "method": "Plane-wave PAW DFT in VASP, in r²SCAN, PBEsol and RPBE, at 450 eV, with the datasets Al and Sc_sv, about 11 Å of vacuum and no dipole correction. The structure is r²SCAN's, and in PBEsol and RPBE it's scaled evenly to that method's own bulk volume, without being relaxed again. The self-consistent run, which gives the work function, has a Gaussian smearing of 0.06 eV, and k-points that span 60 Å or more. In its fixed potential we took the bands and their slopes at 33 k-points in r²SCAN, on a mesh that is 3 times as fine near the Fermi level. Our own script then continued each level linearly across its cell of that mesh, found the chemical potential at 300 K, and averaged the number of open channels over the electrons' energies. The bulk's values are calculated likewise, along the same direction. The nominal diameter and cross-section are those of a cylinder that holds the conductor's atoms at the bulk's mean volume for an atom. The excess energy is at 0 K, over as much of the bulk crystal as its atoms make. 1 fΩ m² is 10⁻¹⁵ Ω m², and one quantum is 77.5 µS.", "structure_found_by": "Of the round cuts of about this diameter through the crystal, we took the one that breaks the fewest bonds for its girth and keeps near the formula, by a count of bonds and not by DFT. It keeps r²SCAN's bulk lattice along its axis, in the shortest repeat. PBEsol relaxed all its atoms, both as cut and from a shaken start with no symmetry. The shaken one ended 0.592 eV lower, and r²SCAN then relaxed that. Longer repeats and other packings weren't searched, so it needn't be the lowest form, and a real wire might reconstruct or break up. r²SCAN's relaxation has 0.1 eV of smearing, and k-points that span 80 Å or more. With those it also tried a start with parallel moments and one with mixed signs. The cell is 0.185 eV lower with moments, so it was relaxed again with them, and the other methods start from those. Each method's final run also started from larger moments, whose state is taken, with no further relaxation, if it's over 3 meV lower. r²SCAN was also searched again with its final run's settings, from parallel and mixed moments, and the lowest settled state is taken if it's over 3 meV lower, in that method alone and with no further relaxation. Another magnetic order may be lower still.", "tests": "Our sums gave free electrons' exact conductance within 1% in one, two and three dimensions, but they can miscount at a node or a small gap, usually upwards, unless the mesh there is very fine. Several metals' bulk conductances are within about 1% of those that a second code, our DFT code, gave by another method, and CoSi's and CuAl2's within 3%. A finer mesh moved most tested bulks' by at most about 1%. In six wires, of Cu, Ru, Mo, NiAl, CoSi and NbAs, a cutoff of 600 eV, 5 Å more vacuum or denser k-points in the self-consistent run moved r²SCAN's conductance by at most 1.3%, its excess energy by 0.2% and its work function by 0.09 eV (2%). Two other settings matter more. ", "lab_check": "The conductance hasn't been checked against measurements. The work functions missed our check, on 24 clean faces of ten elements, in films of 1.5 nm or more, against Derry, Kern and Worth's recommended values (as arXiv:1902.07811 quotes them). On average r²SCAN's were 0.28 eV (5.9%) off, PBEsol's 0.20 eV (4.2%) and RPBE's 0.41 eV (8.7%), mostly too low, where our mark was 5%. Their changes between faces were 38 to 43% off, against a mark of 35%, though about 89% had the right sign.", "doubts": ["Some of these results are doubtful; see the notes after them."], "results": {"r²SCAN": {"ballistic_conductance_along": {"[111]": {"in_quanta_of_2e2_over_h": 0.356, "per_area_of_the_cross_section_per_fOhm_m2": 0.035, "the_bulk's_per_fOhm_m2": 0.38, "over_the_bulk's": 0.0919, "quanta_with_the_chemical_potential_shifted_by_eV": {"-0.2": 1.74, "-0.1": 1.4, "+0.1": 1.35, "+0.2": 2.2}, "percent_in_the_up_spin": 83, "conductivity_over_the_bulk's_if_all_states_had_one_lifetime": 0.0184}}, "gap_eV": 0.09, "density_of_states_at_the_chemical_potential_per_eV_and_atom_of_the_conductor": 0.197, "the_bulk's_density_of_states": 0.358, "work_function_eV": 3.52, "excess_energy_eV_per_atom": 0.698, "excess_energy_per_nominal_surface_J_m2": 1.46, "moments_in_the_atoms'_spheres_muB": {"least": -0.13, "most": 0.45, "sum": 2.37}}, "PBEsol": {"lengths_scaled_by": 0.992, "ballistic_conductance_along": {"[111]": {"in_quanta_of_2e2_over_h": 1.43, "per_area_of_the_cross_section_per_fOhm_m2": 0.143, "the_bulk's_per_fOhm_m2": 0.375, "over_the_bulk's": 0.38, "quanta_with_the_chemical_potential_shifted_by_eV": {"-0.2": 1.69, "-0.1": 1.75, "+0.1": 1.55, "+0.2": 1.39}, "percent_in_the_up_spin": 36, "conductivity_over_the_bulk's_if_all_states_had_one_lifetime": 0.0663}}, "density_of_states_at_the_chemical_potential_per_eV_and_atom_of_the_conductor": 1.01, "the_bulk's_density_of_states": 0.38, "work_function_eV": 3.57, "excess_energy_eV_per_atom": 0.741, "excess_energy_per_nominal_surface_J_m2": 1.57, "moments_in_the_atoms'_spheres_muB": {"least": -0.05, "most": 0.24, "sum": 0.82}}, "RPBE": {"lengths_scaled_by": 1.011, "ballistic_conductance_along": {"[111]": {"in_quanta_of_2e2_over_h": 1.03, "per_area_of_the_cross_section_per_fOhm_m2": 0.0986, "the_bulk's_per_fOhm_m2": 0.382, "over_the_bulk's": 0.258, "quanta_with_the_chemical_potential_shifted_by_eV": {"-0.2": 1.88, "-0.1": 1.47, "+0.1": 1.73, "+0.2": 1.34}, "percent_in_the_up_spin": 53, "conductivity_over_the_bulk's_if_all_states_had_one_lifetime": 0.0358}}, "density_of_states_at_the_chemical_potential_per_eV_and_atom_of_the_conductor": 0.726, "the_bulk's_density_of_states": 0.407, "work_function_eV": 3.4, "excess_energy_eV_per_atom": 0.613, "excess_energy_per_nominal_surface_J_m2": 1.25, "moments_in_the_atoms'_spheres_muB": {"least": -0.02, "most": 0.36, "sum": 1.97}}}, "agreement_on_the_conductance_per_area": {"[111]": {"range_across_methods_as_percent_of_their_mean": 117, "it_is": "below the bulk's in every method"}}, "inside_the_wire": {"about": "In r²SCAN. The shares of the conductance along [111] weigh each state by its projections on the atoms' spheres, which favour d orbitals.", "a_bond_joins_atoms_of_the_ideal_cut_within_A": 3.51, "percent_of_the_bulk's_bonds_lost": 29, "mean_change_in_a_bond's_length_percent": 0.7, "widest_distance_across_between_nuclei_A": 8.7, "percent_of_atoms_that_lost_a_bond": 75, "percent_of_the_conductance_on_those": 76}, "structure_in_r²SCAN": {"repeat_A": [[5.843, 0.0, 0.0]], "currents'_directions": {"[111]": [1.0, 0.0, 0.0]}, "atoms_A": [["Sc", 2.775, 4.828, 6.76], ["Al", -0.159, 4.839, 6.475], ["Sc", 4.998, 3.675, 9.16], ["Al", 2.132, 3.483, 9.338], ["Sc", 0.797, 6.057, 8.945], ["Al", 3.689, 6.298, 9.108], ["Sc", 0.735, 2.086, 6.851], ["Al", 3.601, 1.95, 7.237], ["Sc", 5.069, 7.709, 6.765], ["Al", 2.23, 7.859, 7.178], ["Sc", 4.126, 3.142, 4.629], ["Al", 1.131, 3.68, 4.483], ["Al", 4.425, 6.023, 4.506], ["Sc", 1.425, 6.574, 4.678], ["Sc", 3.533, 4.794, 11.717], ["Al", 0.661, 5.049, 11.662], ["Sc", 2.14, 0.509, 9.236], ["Al", -0.686, 0.811, 9.199], ["Sc", 3.557, 9.203, 9.294], ["Al", 0.61, 8.893, 9.25], ["Sc", 0.7, 2.235, 11.512], ["Al", 3.593, 2.001, 11.138], ["Sc", 5.054, 7.526, 11.412], ["Al", 2.177, 7.374, 11.152]], "their_moments_muB": [0.05, 0.0, 0.1, 0.0, 0.12, 0.0, 0.09, -0.01, 0.22, 0.0, -0.13, 0.0, 0.0, 0.21, 0.29, -0.01, 0.3, 0.0, 0.38, 0.01, 0.28, -0.02, 0.45, -0.01]}, "notes_on_the_results": {"doubts": ["An atom moved by 0.8 Å from the ideal cut, so this has partly rebuilt itself, and may no longer have the named faces or the crystal's packing.", "It has moments in r²SCAN, unlike the bulk in these runs. r²SCAN tends to overestimate a metal's moments, so they may be too large or spurious.", "In r²SCAN it has a gap, so only thermal carriers conduct, and their number is very unsure, as these functionals usually underestimate gaps. The work function is then counted from within that gap.", "In RPBE the conductance changes by over half within 0.1 eV of the chemical potential, so a small error in the levels would move it much."]}, "run_times": ["r²SCAN relaxation of a bulk crystal, in VASP, 2 runs (2 atoms): 13 to 19 s each on 16 vCPUs (AMD EPYC, Intel Xeon).", "r²SCAN bands of a bulk crystal, in VASP (2 atoms): 175 s on 16 vCPUs (Intel Xeon).", "PBEsol relaxation of a bulk crystal, in VASP, 2 runs (2 atoms): 6 to 12 s each on 16 vCPUs (AMD EPYC, Intel Xeon).", "PBEsol bands of a bulk crystal, in VASP (2 atoms): 83 s on 16 vCPUs (AMD EPYC).", "RPBE relaxation of a bulk crystal, in VASP, 2 runs (2 atoms): 6 to 14 s each on 16 vCPUs (AMD EPYC, Intel Xeon).", "RPBE bands of a bulk crystal, in VASP (2 atoms): 83 s on 16 vCPUs (Intel Xeon).", "PBEsol relaxation of a wire, in VASP, which ended unfinished (24 atoms): 1,004 s on 32 vCPUs (AMD EPYC).", "PBEsol relaxation of a wire, in VASP, 2 runs (24 atoms): 303 to 976 s each on 32 vCPUs (AMD EPYC, Intel Xeon).", "r²SCAN relaxation of a wire, in VASP, 2 runs (24 atoms): 636 to 3,056 s each on 32 vCPUs (AMD EPYC, Intel Xeon).", "r²SCAN single point of a wire, in VASP, 5 runs (24 atoms): 485 to 2,513 s each on 32 vCPUs (AMD EPYC, Intel Xeon).", "r²SCAN relaxation of a wire, in VASP, which ended unfinished (24 atoms): 1,897 s on 32 vCPUs (AMD EPYC).", "r²SCAN bands of a wire, in VASP (24 atoms): 3,207 s on 32 vCPUs (Intel Xeon).", "r²SCAN single point of a bulk crystal, in VASP (2 atoms): 36 s on 16 vCPUs (Intel Xeon).", "PBEsol bands of a wire, in VASP (24 atoms): 1,481 s on 32 vCPUs (Intel Xeon).", "PBEsol single point of a wire, in VASP (24 atoms): 397 s on 32 vCPUs (AMD EPYC).", "PBEsol single point of a bulk crystal, in VASP (2 atoms): 17 s on 16 vCPUs (Intel Xeon).", "RPBE bands of a wire, in VASP (24 atoms): 1,454 s on 32 vCPUs (AMD EPYC).", "RPBE single point of a wire, in VASP (24 atoms): 325 s on 32 vCPUs (AMD EPYC).", "RPBE single point of a bulk crystal, in VASP (2 atoms): 34 s on 16 vCPUs (AMD EPYC)."]}